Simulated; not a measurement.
{"formula": "K3PaSn2S6", "space_group": "C2/m", "property": "relaxed structure and formation energy", "method": {"name": "r²SCAN+rVV10", "program": "dft", "known_error": "On compounds of Pa to Cm in our tests, with or without rVV10, it missed over 50 measured formation enthalpies by 0.07 to 0.08 eV per atom and 147 volumes by 2.2% on average. Its competing phases and elements may have used any of our builds. Put on one zero, their energies agreed within 0.13 meV per atom in nine of ten, but about one magnetic run in fifty ended in another state."}, "notes": ["A learned potential took the relaxation's first steps, and DFT finished it. No distortion of lower symmetry was looked for, except any that an order of spins or orbitals brings, so the crystal may be unstable against one.", "The values with spin–orbit coupling rest on a further run, with no atom moved. All the others leave it out. With Pa to Cm we haven't tested the coupling's effect on the formation energy against measurement, and it can differ much between functionals and between programs.", "The hull is built from a list of measured and predicted phases of these elements, in the same method. Most of those were relaxed by a learned potential and then loosely by DFT, which in a few left the potential's cell as it was.", "In our tests the cohesive energies of Th to Cm missed by up to 1 eV per atom.", "A label such as K1 counts that element's sites, in the structure's order.", "Our list of phases has no other structure of this formula, so none was compared.", "Few compounds of Pa have been made, so a missing competing phase is likelier than usual.", "Protactinium has no stable isotope, so this crystal is radioactive.", "The gap in r²SCAN+rVV10 is typically 20 to 30% too narrow, by our tests.", "With spin–orbit coupling a gap in r²SCAN+rVV10 is usually too narrow, so it needn't be nearer the real one than the gap without."], "structure": {"cell": {"a": 7.24, "b": 12.52, "c": 7.479, "beta": 108.74}, "sites": [["K", "2a", 0, 0, 0], ["K", "4g", 0, 0.3246, 0], ["Pa", "2d", 0, 0.5, 0.5], ["Sn", "4h", 0, 0.1653, 0.5], ["S", "4i", 0.2609, 0, 0.7071], ["S", "8j", 0.2228, 0.3454, 0.7049]], "relaxed_in": "r²SCAN+rVV10", "before_relaxation": {"source": "a calculated one from the Alexandria database", "space_group": "C2/m", "cell": {"a": 7.306, "b": 12.647, "c": 7.61, "beta": 108.68}, "sites": [["K", "2a", 0, 0, 0], ["K", "4g", 0, 0.326, 0], ["Pa", "2d", 0, 0.5, 0.5], ["Sn", "4h", 0, 0.1654, 0.5], ["S", "4i", 0.2614, 0, 0.7034], ["S", "8j", 0.2212, 0.3464, 0.7028]]}}, "values": {"formation_energy_eV_per_atom": -1.344, "energy_above_hull_meV_per_atom": 0, "cohesive_energy_eV_per_atom": 4.26, "band_gap_eV": 1.28, "gap_is_direct": false, "least_direct_gap_eV": 1.3, "density_g_per_cm3": 4.03, "volume_Å3_per_atom": 26.75, "magnetic_order": "none", "formation_energy_with_spin_orbit_eV_per_atom": -1.345, "band_gap_with_spin_orbit_eV": 1.12, "least_direct_gap_with_spin_orbit_eV": 1.19, "dimensions_of_bonding": 3, "is_polar": false, "nearest_neighbours_Å": {"Pa–S": 2.67, "Sn–S": 2.89, "K–S": 3.13}, "neighbours": {"K1": "6 S (4 at 3.13 and 2 at 3.32 Å) [KS₆ octahedron, angles 76 to 104°]", "K2": "6 S (2 at 3.14, 2 at 3.19 and 2 at 3.25 Å) [KS₆ octahedron, angles 75 to 101°]", "Pa": "6 S at 2.67 Å [PaS₆ octahedron, angles 87 to 93°]", "Sn": "6 S (4 at 2.89 and 2 at 2.91 Å) [SnS₆ octahedron, angles 78 to 97°]", "S1": "1 Pa at 2.67 Å, 2 Sn at 2.89 Å and 3 K (2 at 3.19 and 1 at 3.32 Å)", "S2": "1 Pa at 2.67 Å, 2 Sn at 2.89 and 2.91 Å and 3 K (1 at 3.13, 1 at 3.14 and 1 at 3.25 Å)"}, "lowest_mixture_of_other_formulas": [{"formula": "K3PaS4", "space_group": "P2/c", "share_of_atoms": 0.667, "formation_energy_eV_per_atom": -1.751, "structure_is_by_analogy": true}, {"formula": "SnS", "space_group": "Pnma", "share_of_atoms": 0.333, "formation_energy_eV_per_atom": -0.522, "structure_is_from": "the Materials Project"}], "energy_above_that_mixture_meV_per_atom": -3}, "notes_on_the_results": {"notes": ["Through its 6 S, Pa shares edges with 6 Sn. Through its 6 S, Sn shares edges with 3 Pa and 3 Sn. That count leaves out K.", "The formation energy is relative to bcc K, tetragonal Pa, grey Sn and orthorhombic S₈.", "The relaxed crystal is itself among the listed phases, one from Alexandria.", "No moments survive from a start with parallel spins.", "The band gap is indirect, from the zone-boundary point k = (0, 0, 0.5) to the zone-boundary point k = (0, 1, 0.5). The least direct gap lies at the zone-boundary point k = (0, 0, 0.5). Here k is in the reciprocal axes of the conventional cell."]}, "run_times": {"relaxation_and_ground_state": ["The learned potential PET-MAD, first guess at the structure, which DFT may not use (12 atoms): 9 s on 4 vCPUs (AMD EPYC).", "r²SCAN+rVV10 single point, 2 runs (12 atoms): 6 s (3×3×3 k-mesh) and 17 s (30 k-points, spin-polarised) on 4 vCPUs (AMD EPYC).", "r²SCAN+rVV10 relaxation, 2 runs (12 atoms): 6 s (30 k-points, 6 steps) and 10 s (5×5×5 k-mesh, 2 steps) on 16 vCPUs.", "r²SCAN+rVV10 single point with band energies, 2 runs (12 atoms, 30 k-points): 6 s (bands at 77 k-points) and 8 s (bands at 56 k-points) on 16 vCPUs.", "r²SCAN+rVV10+SOC single point with band energies, 2 runs (12 atoms, 3×3×3 k-mesh): 8 s (bands at 9 k-points) and 11 s (with a search for the band edges over many further k-points) on 16 vCPUs (AMD EPYC).", "Together these used 15 vCPU-minutes."]}}